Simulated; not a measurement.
{"formula": "V2Mo2O11", "space_group": "R-3m", "property": "Seebeck coefficient against doping and temperature", "of": {"carriers": "electrons"}, "method": {"name": "Boltzmann equation at a constant relaxation time, on HSE06's bands with spin–orbit coupling, as our own script fitted them to its levels and r²SCAN's", "program": "The DFT code and BoltzTraP2 26.3.1", "known_error": "In our tests on 16 doped crystals with gaps under 1 eV in r²SCAN, it missed 66 measured coefficients by 20 μV/K in the median, and nine in ten by under 70. Our checks add no k-points between the lines that a note describes, so a value can occasionally be off by several times what they show, above all where many bands cross near an edge, as in a supercell."}, "notes": ["Each mass is that of one parabolic band with as many electrons and the same conductivity or Seebeck coefficient.", "The values without an axis are for grains of all orientations side by side.", "While one sign of carrier conducts, the coefficient depends on how the relaxation time changes with energy, and not on its length. The second set of values has scattering in proportion to the density of states, which in doped crystals missed measurements by more, nearly always falling short, and sometimes had the wrong sign.", "Doping only moves the Fermi level in the static crystal's bands, which is crude at 10²¹ per cm³. Phonon drag and polarons are left out, and whether the crystal can be so doped or so heated isn't calculated."], "caution": "The crystal's structure or ground state is in some doubt; see the notes after the results.", "structure": {"cell": {"a": 5.393, "c": 24.456}, "sites": [["V", "6c", 0, 0, 0.1304], ["Mo", "6c", 0, 0, 0.387], ["O", "6c", 0, 0, 0.317], ["O", "9d", 0.5, 0, 0.5], ["O", "18h", 0.1559, 0.8441, 0.0795]], "relaxed_in": "r²SCAN+rVV10", "starting_structure": "a calculated one from the Open Quantum Materials Database"}, "values": {"net_doping_per_cm3": [1e+18, 1e+19, 1e+20, 1e+21], "seebeck_coefficient_microvolt_per_K": {"300 K": [-519, -326, -159, -76], "600 K": [-659, -462, -276, -141], "900 K": [-742, -544, -351, -181]}, "seebeck_coefficient_with_scattering_by_density_of_states_microvolt_per_K": {"300 K": [-428, -236, -85, -1], "600 K": [-548, -351, -168, -49], "900 K": [-630, -433, -242, -101]}, "seebeck_coefficient_by_axis_microvolt_per_K": {"a": {"300 K": [-523, -329, -164, -84], "600 K": [-670, -473, -287, -151], "900 K": [-754, -556, -362, -190]}, "c": {"300 K": [-507, -312, -140, -17], "600 K": [-604, -407, -215, -48], "900 K": [-657, -459, -263, -78]}}, "conductivity_over_relaxation_time_1e18_per_ohm_m_s": {"300 K": [0.03, 0.3, 2.8, 20], "600 K": [0.024, 0.24, 2.3, 19], "900 K": [0.02, 0.2, 2.0, 18]}, "conductivity_over_relaxation_time_by_axis_1e18_per_ohm_m_s": {"a": {"300 K": [0.035, 0.35, 3.3, 27], "600 K": [0.03, 0.3, 3.0, 26], "900 K": [0.027, 0.27, 2.7, 25]}, "c": {"300 K": [0.019, 0.19, 1.7, 6.9], "600 K": [0.012, 0.12, 1.1, 5.4], "900 K": [0.0073, 0.073, 0.68, 4.0]}}, "undoped_seebeck_coefficient_microvolt_per_K": {"900 K": -620}, "undoped_seebeck_coefficient_with_scattering_by_density_of_states_microvolt_per_K": {"900 K": -928}, "undoped_seebeck_coefficient_by_axis_microvolt_per_K": {"a": {"900 K": -631}, "c": {"900 K": -538}}, "undoped_conductivity_over_relaxation_time_1e18_per_ohm_m_s": {"900 K": 0.0003}, "undoped_conductivity_over_relaxation_time_by_axis_1e18_per_ohm_m_s": {"a": {"900 K": 0.0004}, "c": {"900 K": 0.00011}}, "undoped_carriers_of_each_sign_per_cm3": {"900 K": 1.2e+16}, "fermi_level_above_the_conduction_band_bottom_eV": {"300 K": [-0.08, -0.02, 0.06, 0.2], "600 K": [-0.24, -0.12, 0.0, 0.17], "900 K": [-0.44, -0.26, -0.08, 0.14]}, "conductivity_mass_in_electron_masses": {"300 K": [0.95, 0.95, 1.0, 1.4], "600 K": [1.2, 1.2, 1.2, 1.5], "900 K": [1.4, 1.4, 1.4, 1.6]}, "seebeck_mass_in_electron_masses": {"300 K": [1.2, 1.3, 1.4, 2.6], "600 K": [1.8, 1.8, 1.9, 2.8], "900 K": [2.3, 2.3, 2.4, 2.7]}, "highest_power_factor_over_relaxation_time_1e10_W_per_m_K2_s": {"300 K": 12, "600 K": 38, "900 K": 58}, "doping_at_that_power_factor_per_cm3": {"300 K": 1e+21, "600 K": 1e+21, "900 K": 1e+21}, "seebeck_coefficient_at_that_power_factor_microvolt_per_K": {"300 K": -76, "600 K": -141, "900 K": -181}, "with_a_coefficient_of_at_least_100_microvolt_per_K": {"highest_power_factor_over_relaxation_time_1e10_W_per_m_K2_s": {"300 K": 8.0}, "doping_at_that_power_factor_per_cm3": {"300 K": 3e+20}, "seebeck_coefficient_at_that_power_factor_microvolt_per_K": {"300 K": -101}}, "gap_of_these_bands_eV": 1.74}, "ground_state": {"method": "r²SCAN+rVV10", "program": "dft", "energy_above_hull_meV_per_atom": 117, "magnetic_order": "none"}, "notes_on_the_results": {"notes": ["The bands are r²SCAN's, corrected by a fit to HSE06's own levels at 35 k-points. Near the edges the fit misses a point that is left out of it by about 3 meV, on average.", "The bands have a gap of 1.74 eV, against a gap of 0.94 eV in r²SCAN with spin–orbit coupling.", "Within 0.3 eV of their bottom, the conduction bands have minima at Γ (one valley) and at Γ (one valley, 0.04 eV higher).", "The sums count the calculated bands' states within 1.2 eV of the band edges, with BoltzTraP2's limit on the Fermi function's argument (fd._FD_XMAX) set to 60. For the second set, our script finds the mean squared velocity at each energy in bins of 0.005 meV, on up to eight randomly shifted k-meshes.", "BoltzTraP2 interpolated the bands from 278 k-points that symmetry leaves distinct, and misses further points near the edges by about 1 meV. The crystal's lattice planes lie up to 8.2 Å apart, so each k-point near a band edge was put on a line of 16 across the zone, at right angles to those planes. As a check, the sums were repeated with lines of half as many, and with a Fourier series that is smoother from one line to the next, each time with other random shifts. That changes the given tables of Seebeck coefficients and conductivities by 1% or less, with a coefficient's size taken as at least 86 μV/K and at most 500.", "The undoped values hang on the gap, and the coefficient above all on the assumption that electrons and holes have the same relaxation time. At 900 K they hold only for a perfect crystal, since a real one's defects can outnumber so few carriers. At 300 and 600 K so few carriers cross the gap that they aren't given.", "The highest power factor is sought among the dopings of 10¹⁷ to 10²¹ per cm³ that give the coefficient the carriers' own sign, and leave the Fermi level within 0.5 eV of the gap. At 300, 600 and 900 K it is still rising at one of those limits. At 300 K its coefficient is under 100 μV/K in size, so the carriers' own conduction of heat would leave a poor thermoelectric.", "The remaining notes are on the crystal's structure and ground state.", "At its size, the gap in r²SCAN+rVV10 is typically 20 to 40% too narrow, by our tests, and can be under half the real one."]}, "run_times": {"this_property": ["r²SCAN single point, 2 runs (15 atoms): 6 s (49 k-points) and 24 s (196 k-points) on 4 vCPUs.", "r²SCAN single point with band energies (15 atoms, 108 k-points, bands at 90 k-points): 7 s on 16 vCPUs (AMD EPYC).", "r²SCAN single point with band energies (15 atoms, 108 k-points, bands at 26 k-points): 6 s on 4 vCPUs (AMD EPYC 9R45).", "r²SCAN+SOC single point with band energies, 5 runs (15 atoms, 108 k-points): from 6 s (bands at 5 k-points) to 20 s (bands at 8 k-points) on 16 vCPUs, summing to 63 s.", "Gaussian-process model of a hybrid's correction to the bands, 3 runs: 1 s each on 4 vCPUs (Intel Xeon), summing to 3 s.", "HSE06+SOC single point with band energies, 2 runs (15 atoms, 25 k-points, light settings): 82 s (bands at 12 k-points) and 2.4 min (bands at 18 k-points) on 16 vCPUs.", "r²SCAN+SOC single point with band energies, 2 runs (15 atoms, 108 k-points): 23 s (bands at 77 k-points) and 29 s (bands at 78 k-points) on 16 vCPUs (Intel Xeon).", "BoltzTraP2, band interpolation and Boltzmann transport, 3 runs (15 atoms, 13 bands): from 17 s (154 irreducible k-points) to 21 s (278 irreducible k-points) on 4 vCPUs (AMD EPYC), summing to 56 s.", "BoltzTraP2, band interpolation and search for valleys (15 atoms, 13 bands, 129 irreducible k-points): 4 s on 4 vCPUs (AMD EPYC).", "Together these used 1.7 vCPU-hours."]}}